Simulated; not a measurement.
{"formula": "La4AuTe2Se", "space_group": "P2/m", "property": "plasma frequency and Fermi velocity", "method": {"name": "r²SCAN+rVV10", "program": "The DFT code and BoltzTraP2 26.3.1", "known_error": "In our tests on 28 metals, its plasma frequencies missed the measured ones by 13% in the median and were mostly too high, most of all in the magnets Fe and FeSn, at 1.7 and 2.6 times the measured."}, "notes": ["BoltzTraP2 interpolated the bands from 612 irreducible k-points. The sums over the Fermi surface are at 300 K, without spin–orbit coupling. The plasma frequency is Drude's, unscreened. All electrons are taken to have one mean free path λ, which isn't calculated. Correlations that make electrons heavier are left out."], "structure": {"cell": {"a": 7.786, "b": 4.35, "c": 7.861, "beta": 108.88}, "sites": [["La", "2m", 0.2585, 0, 0.7668], ["La", "2n", 0.2372, 0.5, 0.2276], ["Au", "1a", 0, 0, 0], ["Te", "1f", 0, 0.5, 0.5], ["Te", "1g", 0.5, 0, 0.5], ["Se", "1e", 0.5, 0.5, 0]], "relaxed_in": "r²SCAN+rVV10", "starting_structure": "a calculated one from the Alexandria database"}, "values": {"plasma_frequency_eV": 2.48, "rms_fermi_velocity_1e5_m_per_s": 2.92, "resistivity_times_mean_free_path_1e-16_ohm_m2": 26.3, "lowest_plasma_frequency_eV": 1.89, "highest_plasma_frequency_eV": 3.04, "resistivity_times_mean_free_path_along_best_axis_1e-16_ohm_m2": 17.5, "resistivity_times_mean_free_path_along_worst_axis_1e-16_ohm_m2": 42.9}, "ground_state": {"method": "r²SCAN+rVV10", "program": "dft", "energy_above_hull_meV_per_atom": 23, "magnetic_order": "none"}, "notes_on_the_results": {"notes": ["The plasma frequency is 3.04 eV at 10° from [101], 2.36 along b and 1.89 at 10° from [10−1], with a root mean square of 2.48. On their own k-mesh, these sums have 0.87 states per eV and atom at the Fermi level.", "The resistivity times λ is 17.5 × 10⁻¹⁶ Ω m² at 10° from [101], 30.0 along b and 42.9 at 11° from [10−1], with a harmonic mean of 26.3."]}, "run_times": {"this_property": ["r²SCAN+rVV10 single point with band energies, 5 runs (8 atoms, 180 k-points): from 14 s (bands at 91 k-points) to 28 s (bands at 320 k-points) on 16 vCPUs (AMD EPYC), summing to 1.8 min.", "BoltzTraP2, band interpolation and Boltzmann transport, 3 runs (8 atoms, 5 bands): from 3 s (91 irreducible k-points) to 5 s (612 irreducible k-points) on 4 vCPUs (AMD EPYC), summing to 12 s.", "Together these used 30 vCPU-minutes."]}}